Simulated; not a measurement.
{"formula": "Sc2Zr2BiSb", "space_group": "I4mm", "property": "electric field gradients and quadrupole couplings", "method": {"name": "r²SCAN", "program": "dft", "known_error": "In our tests on 74 crystals, 83 quadrupole couplings of various elements lay typically 10% from the measured ones, and within 25% four times in five, though small ones can be far off."}, "notes": ["The gradients are for atoms at rest. Vzz is the tensor's principal value of largest size. A coupling is the size of eQVzz/h, for the isotope's tabulated quadrupole moment Q (Stone, IAEA, INDC(NDS)-0833, 2021, and for Bi arXiv:2503.19488). A site's number counts its element's sites in the structure's order. The gradients are calculated with harder PAW data than usual, which can change the gradients at elements other than Bi by about a tenth.", "Spin–orbit coupling is left out, which can move the gradients at and beside Bi and Sb. In our tests it moved some heavy elements' by next to nothing, and Bi's in Bi₂Se₃ by over half."], "caution": "Some of these results are doubtful; see the notes after them.", "values": {"sites": {"Sc1": {"Vzz_1e21_V_per_m2": -2.81, "asymmetry": 0.0, "isotope": "45Sc", "quadrupole_coupling_size_MHz": 14.9, "highest_NQR_line_MHz": 3.2}, "Sc2": {"Vzz_1e21_V_per_m2": -3.21, "asymmetry": 0.0, "isotope": "45Sc", "quadrupole_coupling_size_MHz": 17.1, "highest_NQR_line_MHz": 3.65}, "Zr": {"Vzz_1e21_V_per_m2": -2.91, "asymmetry": 0.77, "isotope": "91Zr", "quadrupole_coupling_size_MHz": 12.4, "highest_NQR_line_MHz": 3.4}, "Bi": {"Vzz_1e21_V_per_m2": 3.2, "asymmetry": 0.0, "Vzz_axis": "along c (towards a neighbouring Sc)", "isotope": "209Bi", "quadrupole_coupling_size_MHz": 32.6, "highest_NQR_line_MHz": 5.44}, "Sb": {"Vzz_1e21_V_per_m2": -1.78, "asymmetry": 0.0, "isotope": "121Sb", "quadrupole_coupling_size_MHz": 23.3, "highest_NQR_line_MHz": 6.99}}}, "structure": {"cell": {"a": 4.206, "c": 16.06}, "sites": [["Sc", "2a", 0, 0, 0], ["Sc", "2a", 0, 0, 0.3457], ["Zr", "4b", 0, 0.5, 0.1681], ["Bi", "2a", 0, 0, 0.8132], ["Sb", "2a", 0, 0, 0.5296]], "relaxed_in": "r²SCAN", "starting_structure": "a calculated one from the Open Quantum Materials Database"}, "ground_state": {"method": "r²SCAN", "program": "dft", "energy_above_hull_meV_per_atom": 11, "magnetic_order": "none"}, "notes_on_the_results": {"notes": ["By Löwdin's projections, Bi's p orbital along the axis of Vzz holds 1.32 electrons, and the two across it 1.32 each on average. These counts move charge from anions to cations, so they compare only between sites with like neighbours, and to about 0.03 electron. In our tests an imbalance of under 0.2 electron followed the gradient poorly.", "At Sc1, Sc2, Zr and Sb, a coarser mesh of k-points may change the gradient by up to a quarter, or by 0.04 × 10²¹ V/m² where it is small."]}, "run_times": {"this_property": ["r²SCAN single point with electric field gradients (6 atoms, 3,087 k-points, 800 eV cutoff): 40 s on 16 vCPUs (AMD EPYC).", "r²SCAN single point with electric field gradients (6 atoms, 1,600 k-points, 800 eV cutoff): 72 s on 4 vCPUs (AMD EPYC).", "r²SCAN single point (6 atoms, 576 k-points): 19 s on 4 vCPUs (AMD EPYC).", "Together these used 17 vCPU-minutes."]}}